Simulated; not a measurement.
{"formula": "NaNpPd2P2", "space_group": "P-3m1", "property": "electric field gradients and quadrupole couplings", "method": {"name": "r²SCAN", "program": "dft", "known_error": "In our tests on 74 crystals, none a known magnet or with a U, 83 quadrupole couplings lay typically 10% from the measured ones, but small ones can be far off, and in four salts with nearly degenerate d orbitals Fe's Mössbauer splittings were mostly 1.6 to 3 times too large."}, "notes": ["The gradients are for atoms at rest. Vzz is the tensor's principal value of largest size. A coupling is the size of eQVzz/h, for the isotope's tabulated quadrupole moment Q (Stone, IAEA, INDC(NDS)-0833, 2021).", "Spin–orbit coupling is left out, which can move the gradients at and beside Np. In our tests it moved some heavy elements' by next to nothing, and Bi's in Bi₂Se₃ by over half.", "The gradients are those of the magnetic state, whose order, uneven filling of the orbitals or slight distortion can give a site a gradient or an asymmetry that the structure's symmetry forbids. Where it makes a site's atoms differ, the largest is given. An NQR line leaves out the hyperfine field of that order, which would split it.", "The remaining notes are on the crystal's structure and ground state.", "A partly filled 5f shell has several states in r²SCAN, and a calculation can end in one that is up to 0.1 eV per atom above the lowest, with another gap and another ranking of the magnetic orders. In our tests, r²SCAN's volumes for metals with moments on uranium, plutonium or americium ran from 6% too small to 15% too large.", "The ground state's moments on neptunium are the spins alone, without the orbital moments that spin–orbit coupling brings. The real moments on neptunium, and their order, may be quite different, and in many such metals they vanish.", "DFT can miss strong correlation in the 5f bands of neptunium, so the real states at the Fermi level may be quite different.", "r²SCAN can give a metal moments that are too large, or that the real one lacks, and can choose the wrong order."], "caution": "Some of these results are doubtful; see the notes after them.", "structure": {"cell": {"a": 4.06, "c": 8.227}, "sites": [["Na", "1a", 0, 0, 0], ["Np", "1b", 0, 0, 0.5], ["Pd", "2d", "1/3", "2/3", 0.2399], ["P", "2d", "1/3", "2/3", 0.7207]], "relaxed_in": "r²SCAN", "starting_structure": "a calculated one from the Alexandria database"}, "values": {"sites": {"Na": {"Vzz_1e21_V_per_m2": -0.55, "asymmetry": 0.0, "Vzz_axis": "along c", "isotope": "23Na", "quadrupole_coupling_size_MHz": 1.37, "highest_NQR_line_MHz": 0.686}, "Np": {"Vzz_1e21_V_per_m2": null}, "Pd": {"Vzz_1e21_V_per_m2": null}, "P": {"Vzz_1e21_V_per_m2": null}}}, "ground_state": {"method": "r²SCAN", "program": "dft", "energy_above_hull_meV_per_atom": 0, "magnetic_order": "antiferromagnetic", "kind_of_order_is_decided_in_this_method": false}, "notes_on_the_results": {"notes": ["In 10²¹ V/m², Vzz comes out as +3.3 (asymmetry 0.00) at Np. That isn't given as a value, since the f shell may be partly filled, and this calculation can't be relied on for which of its orbitals are filled.", "In 10²¹ V/m², Vzz comes out as +8.35 (asymmetry 0.00) at Pd. That isn't given as a value, since it's what is left of large parts that cancel, on which our codes have disagreed.", "In 10²¹ V/m², Vzz comes out as −3.23 (asymmetry 0.00) at P. That isn't given as a value, since it changes much with the k-points.", "At Na, a coarser mesh of k-points changes the gradient by 11%.", "The remaining notes are on the crystal's structure and ground state.", "The magnetic order is undecided, since the lowest states are too close to rank with confidence."]}, "run_times": {"this_property": ["r²SCAN single point with electric field gradients, 2 runs (12 atoms, spin-polarised): 53 s (441 k-points) and 67 s (972 k-points) on 16 vCPUs (Intel Xeon)."]}}